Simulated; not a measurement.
{"material": "amorphous Y₀.₈Ga₀.₂O₁.₅ on 4H-SiC", "family": "amorphous insulators on GaN and silicon carbide", "design": {"channel": "4H-SiC", "host": "Y", "guest": "Ga", "share": 0.2, "nitrogen": 0}, "what": "one cell of amorphous Y₀.₈Ga₀.₂O₁.₅", "formula": "Ga8Y32O60", "method": "Quenched from the melt with the learned potential PET-MAD, which also gave the vibrations, and relaxed with its cell in r²SCAN (our DFT code). The gap with vibrations is from one snapshot, so its difference from the gap at rest is noisy. A gap is at Γ. It passes over one filled level for every 20 anions, and up to as many empty ones that are spread over fewer than ten atoms. The optical permittivity is from r²SCAN in VASP.", "check_against_measurements": {"summary": "Barriers for holes were compared with 18 photoemission values from three groups, mostly of simple oxides on GaN. A change of insulator within one group's values was 0.63 eV off, against 1.03 eV for predicting no change, but among the metal oxides alone it was hardly better than predicting no change. Barriers for electrons failed the same check (1.6 eV off, no better than no change), and oxynitrides, the interface's own dipole and the other properties are unchecked.", "properties": {"barrier for holes": {"bar": "missed, with an error in a change of 0.63 eV, where 0.5 was allowed and predicting no change gives 1.03", "least_change_taken_as_resolved": "0.65 eV"}}, "failed": {"barrier for electrons": "an error in a change of 1.63 eV, against a bar of 0.50 and 1.60 for predicting no change"}}, "known_limit": "Against 12 measured cases on GaN and SiC, ten of this method's conduction edges were within about 0.8 eV, as often high as low. MgO's was about 3 eV too low, and that of an oxide of Al and Ti 1.5 eV too high. So a change in the barrier for electrons between insulators was no better than predicting none.", "caveats": ["By our own rule, a cell is partly crystallised if its cations' strongest Bragg peak is over half a perfect crystal's. Glassy ones have 0.15 to 0.4 of it, and some lie between.", "The hybrid's gaps of these glasses can miss those of real films by about 2 eV either way. Silica's is 9.9 eV against a measured 8.9 (Afanas'ev and Stesmans, 2000), and MgO's barriers on GaN are 2.3 eV for holes and 0.1 for electrons, against a measured 1.2 and 2.8 (Supardan and colleagues, 2019)."], "quench_ps": 13.8, "partly_crystallised": false, "density_g_cm3": 4.999, "optical_permittivity_zz": 3.715, "gap_ev": {"r2scan": 3.741, "hse06": 4.755, "dielectric_dependent_pbe0": 5.665, "dielectric_dependent_pbe0_with_vibrations": 5.337}, "cations": {"Ga": {"anions_around": 4.0, "median_bond_angstrom": 1.855}, "Y": {"anions_around": 6.438, "median_bond_angstrom": 2.299}}, "largest_force_left_ev_angstrom": 0.04, "structure_from_learned_potential": {"lattice_angstrom": [[11.331, 0.0, 0.0], [0.0, 11.331, 0.0], [0.0, 0.0, 11.331]], "sites_fractional": [["O", 0.7213, 0.5792, 0.4306], ["Y", 0.0192, 0.9466, 0.3473], ["Y", 0.9318, 0.995, 0.6453], ["Y", 0.4341, 0.4602, 0.1705], ["O", 0.4393, 0.8008, 0.9999], ["O", 0.2743, 0.1262, 0.2257], ["O", 0.2963, 0.1846, 0.4772], ["Y", 0.1983, 0.9611, 0.1139], ["Ga", 0.1109, 0.4445, 0.7648], ["Y", 0.5142, 0.8684, 0.1859], ["O", 0.5267, 0.0459, 0.2947], ["O", 0.4448, 0.6109, 0.8338], ["Y", 0.1434, 0.5328, 0.4826], ["Y", 0.4327, 0.1433, 0.6405], ["O", 0.1768, 0.874, 0.9394], ["O", 0.7893, 0.0734, 0.3257], ["O", 0.7474, 0.8976, 0.5794], ["O", 0.3341, 0.8793, 0.2284], ["Y", 0.385, 0.465, 0.7268], ["O", 0.8323, 0.5435, 0.201], ["Y", 0.932, 0.2, 0.1516], ["Ga", 0.9154, 0.9671, 0.9416], ["O", 0.5531, 0.4112, 0.324], ["O", 0.8281, 0.0666, 0.0359], ["O", 0.2158, 0.4866, 0.8793], ["Y", 0.6199, 0.4316, 0.5066], ["O", 0.277, 0.1989, 0.7307], ["Y", 0.6914, 0.2502, 0.7071], ["O", 0.2153, 0.4421, 0.6374], ["Y", 0.9178, 0.6888, 0.8702], ["O", 0.4572, 0.9453, 0.5314], ["O", 0.7849, 0.2785, 0.8759], ["Y", 0.9696, 0.6923, 0.1692], ["O", 0.0315, 0.3031, 0.741], ["O", 0.6044, 0.9972, 0.0638], ["O", 0.8822, 0.8113, 0.2962], ["O", 0.4553, 0.6441, 0.2815], ["Y", 0.169, 0.835, 0.5779], ["O", 0.7633, 0.5949, 0.9065], ["O", 0.511, 0.2519, 0.117], ["O", 0.5918, 0.8198, 0.7938], ["Y", 0.2124, 0.0373, 0.8256], ["Y", 0.492, 0.9668, 0.9044], ["O", 0.5795, 0.1267, 0.8184], ["Y", 0.4404, 0.7886, 0.6638], ["O", 0.2681, 0.7409, 0.7197], ["Ga", 0.4013, 0.5822, 0.4253], ["O", 0.0815, 0.3526, 0.4533], ["O", 0.8059, 0.685, 0.6757], ["Ga", 0.9457, 0.2418, 0.8632], ["O", 0.7539, 0.2838, 0.1361], ["O", 0.0799, 0.5835, 0.2911], ["Y", 0.6625, 0.1735, 0.9996], ["O", 0.7926, 0.3113, 0.3935], ["O", 0.9844, 0.8433, 0.5298], ["O", 0.8618, 0.8858, 0.8038], ["O", 0.1237, 0.0071, 0.6585], ["O", 0.1915, 0.923, 0.4171], ["O", 0.3781, 0.9637, 0.7511], ["Y", 0.9219, 0.4478, 0.3463], ["O", 0.4756, 0.57, 0.5676], ["O", 0.6497, 0.827, 0.3368], ["O", 0.0347, 0.0449, 0.1806], ["O", 0.9068, 0.8304, 0.0298], ["O", 0.9983, 0.1074, 0.4704], ["Y", 0.6252, 0.231, 0.2896], ["Y", 0.8206, 0.7421, 0.4708], ["Y", 0.8066, 0.4533, 0.0303], ["Y", 0.7746, 0.9171, 0.1673], ["O", 0.9888, 0.576, 0.0115], ["Ga", 0.7327, 0.8225, 0.721], ["Y", 0.5899, 0.6681, 0.9525], ["O", 0.1098, 0.8151, 0.2027], ["Ga", 0.8488, 0.172, 0.4527], ["O", 0.514, 0.336, 0.6712], ["Y", 0.2852, 0.7002, 0.9198], ["O", 0.7631, 0.4191, 0.6401], ["O", 0.2726, 0.6857, 0.4651], ["Ga", 0.3615, 0.1912, 0.1022], ["Y", 0.347, 0.022, 0.3757], ["O", 0.9502, 0.5722, 0.5028], ["Y", 0.1337, 0.4498, 0.0619], ["O", 0.5955, 0.5213, 0.0831], ["O", 0.6687, 0.7599, 0.1124], ["O", 0.2748, 0.594, 0.0966], ["O", 0.0424, 0.3413, 0.2221], ["O", 0.9951, 0.556, 0.7468], ["O", 0.3019, 0.4674, 0.3572], ["Y", 0.2104, 0.2944, 0.3165], ["O", 0.2843, 0.3378, 0.1247], ["O", 0.9854, 0.3187, 0.9992], ["O", 0.9978, 0.0824, 0.8568], ["Y", 0.6567, 0.6214, 0.254], ["Y", 0.1399, 0.2178, 0.5901], ["Ga", 0.8697, 0.5355, 0.642], ["O", 0.5973, 0.1859, 0.5009], ["Y", 0.2493, 0.7024, 0.2606], ["O", 0.3319, 0.0769, 0.9901], ["O", 0.8179, 0.1445, 0.6121], ["Y", 0.6305, 0.989, 0.4495]]}, "structure_after_r2scan": {"lattice_angstrom": [[11.506, -0.09, -0.091], [-0.09, 11.056, -0.163], [-0.091, -0.163, 11.395]], "sites_fractional": [["O", 0.7424, 0.5732, 0.4237], ["Y", 0.033, 0.9489, 0.3566], ["Y", 0.9327, 0.9955, 0.6487], ["Y", 0.4276, 0.4696, 0.1687], ["O", 0.4338, 0.7911, 0.985], ["O", 0.2858, 0.1329, 0.2262], ["O", 0.2927, 0.1853, 0.4821], ["Y", 0.1951, 0.9706, 0.1161], ["Ga", 0.104, 0.4407, 0.7725], ["Y", 0.5127, 0.8732, 0.1705], ["O", 0.5349, 0.0539, 0.2862], ["O", 0.4346, 0.5889, 0.8236], ["Y", 0.1551, 0.5432, 0.4984], ["Y", 0.4236, 0.1339, 0.6445], ["O", 0.1754, 0.8765, 0.9396], ["O", 0.793, 0.0651, 0.3197], ["O", 0.7507, 0.8826, 0.5713], ["O", 0.3362, 0.8867, 0.2189], ["Y", 0.3643, 0.4082, 0.7611], ["O", 0.8362, 0.55, 0.199], ["Y", 0.9193, 0.2074, 0.1732], ["Ga", 0.8996, 0.9685, 0.946], ["O", 0.5554, 0.4268, 0.3172], ["O", 0.8209, 0.0669, 0.0471], ["O", 0.2104, 0.4729, 0.8895], ["Y", 0.6221, 0.4304, 0.5029], ["O", 0.284, 0.2179, 0.7483], ["Y", 0.6863, 0.2402, 0.6934], ["O", 0.2109, 0.4348, 0.649], ["Y", 0.9096, 0.6913, 0.8746], ["O", 0.4725, 0.9848, 0.5235], ["O", 0.7816, 0.2613, 0.8625], ["Y", 0.9761, 0.6969, 0.1716], ["O", 0.0298, 0.291, 0.7478], ["O", 0.5893, 0.9953, 0.04], ["O", 0.8888, 0.8149, 0.3039], ["O", 0.4546, 0.6526, 0.2785], ["Y", 0.1961, 0.8616, 0.5973], ["O", 0.7593, 0.5904, 0.9082], ["O", 0.5103, 0.2585, 0.1064], ["O", 0.5811, 0.803, 0.7784], ["Y", 0.202, 0.0523, 0.8357], ["Y", 0.4773, 0.9559, 0.8844], ["O", 0.5688, 0.1155, 0.8027], ["Y", 0.4276, 0.7104, 0.6741], ["O", 0.2489, 0.7178, 0.7235], ["Ga", 0.4114, 0.5826, 0.418], ["O", 0.0875, 0.3606, 0.4539], ["O", 0.8103, 0.6798, 0.6807], ["Ga", 0.94, 0.2373, 0.8687], ["O", 0.7461, 0.2887, 0.1229], ["O", 0.0799, 0.6057, 0.3153], ["Y", 0.6566, 0.1692, 0.9894], ["O", 0.8296, 0.2971, 0.3507], ["O", 0.0044, 0.847, 0.5417], ["O", 0.8448, 0.8894, 0.8056], ["O", 0.1199, 0.0308, 0.6644], ["O", 0.2083, 0.9169, 0.4195], ["O", 0.345, 0.9615, 0.7363], ["Y", 0.9308, 0.4628, 0.3517], ["O", 0.4926, 0.568, 0.5544], ["O", 0.6479, 0.8342, 0.3201], ["O", 0.0454, 0.0669, 0.2024], ["O", 0.9073, 0.8315, 0.0341], ["O", 0.9969, 0.1115, 0.4803], ["Y", 0.6281, 0.24, 0.276], ["Y", 0.8467, 0.7353, 0.4792], ["Y", 0.8124, 0.4531, 0.0307], ["Y", 0.7751, 0.9124, 0.178], ["O", 0.9902, 0.5801, 0.0124], ["Ga", 0.7229, 0.816, 0.7129], ["Y", 0.5859, 0.6598, 0.9481], ["O", 0.1116, 0.8274, 0.2075], ["Ga", 0.8498, 0.1702, 0.4465], ["O", 0.5108, 0.3251, 0.6697], ["Y", 0.2712, 0.6965, 0.9248], ["O", 0.7689, 0.4067, 0.6298], ["O", 0.2982, 0.6916, 0.4827], ["Ga", 0.3643, 0.1949, 0.0999], ["Y", 0.3592, 0.0287, 0.3717], ["O", 0.963, 0.5705, 0.5219], ["Y", 0.1287, 0.4488, 0.0662], ["O", 0.5838, 0.5237, 0.0805], ["O", 0.6647, 0.7593, 0.1039], ["O", 0.2617, 0.6036, 0.1056], ["O", 0.0464, 0.3563, 0.2212], ["O", 0.9869, 0.5463, 0.7636], ["O", 0.3009, 0.4713, 0.358], ["Y", 0.206, 0.2969, 0.3143], ["O", 0.2819, 0.3403, 0.1204], ["O", 0.9734, 0.3188, 0.006], ["O", 0.9935, 0.0762, 0.867], ["Y", 0.6583, 0.624, 0.2531], ["Y", 0.1401, 0.2263, 0.5895], ["Ga", 0.8727, 0.5275, 0.6483], ["O", 0.6266, 0.223, 0.4743], ["Y", 0.2501, 0.7184, 0.2764], ["O", 0.3293, 0.0778, 0.9872], ["O", 0.7985, 0.1213, 0.5923], ["Y", 0.6419, 0.9939, 0.444]]}, "run_times": ["r²SCAN and HSE06 on the channel's crystal in our DFT code (8 atoms): 8 s on 16 vCPUs (Intel Xeon).", "melt, quench and vibrations of the glass with PET-MAD, 6 runs (100 atoms): 1,269 to 1,953 s each on 4 vCPUs (AMD EPYC).", "r²SCAN relaxation of the glass in our DFT code, 6 runs (100 atoms): 99 to 642 s each on 16 vCPUs (AMD EPYC, Intel Xeon).", "levels of the glass in our DFT code, once with HSE06 and twice with dielectric-dependent PBE0, 6 runs (100 atoms): 203 to 307 s each on 16 vCPUs (AMD EPYC).", "melt and quench of the insulator on the channel with PET-MAD, 10 runs (280 atoms): 1,130 to 2,402 s each on 16 vCPUs (AMD EPYC).", "r²SCAN relaxation of the stack in our DFT code, 10 runs (376 atoms): 203 to 528 s each on 16 vCPUs (AMD EPYC, Intel Xeon)."]}